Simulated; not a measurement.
{"formula": "Ca2P2O7", "space_group": "C2/m", "property": "effective masses", "method": {"name": "r²SCAN without spin–orbit coupling or phonons, as the bare bands' conductivity masses, averaged over each edge's carriers at 300 K", "program": "The DFT code and BoltzTraP2 26.3.1", "known_error": "In our tests against HSE06 with spin–orbit coupling, r²SCAN's mean masses were 8% off for the electrons of 12 semiconductors and 13% off for the holes of nine, which were mostly too light."}, "notes": ["A carrier's mass is the harmonic mean over directions.", "The distance to the next band is the least at one k-point, among the states within 0.1 eV of the edge.", "Coordinates of k are in the reciprocal axes of the conventional cell.", "The remaining notes are on the crystal's structure and ground state.", "The gap in r²SCAN is typically 20 to 30% too narrow, by our tests."], "caution": "The crystal's structure or ground state is in some doubt; see the notes after the results.", "values": {"electron_mass_mₑ": 0.54, "electron_masses_by_direction_mₑ": {"along [10−1]": 0.5, "along b": 0.55, "at 23° from [101]": 0.59}, "electron_density_of_states_mass_mₑ": 0.54, "effective_density_of_conduction_states_at_300_K_per_cm3": 9.9e+18, "conduction_bottom_at": "Γ", "distance_to_the_next_conduction_band_eV": 1.35, "hole_mass_mₑ": 2.9, "hole_masses_by_direction_mₑ": {"along b": 2.1, "normal to the ab plane": 2.2, "along a": 10}, "hole_density_of_states_mass_mₑ": 3.4, "effective_density_of_valence_states_at_300_K_per_cm3": 1.6e+20, "valence_top_at": "zone-boundary point k = (0, 0, 0.5)", "distance_to_the_next_valence_band_eV": 0.2}, "structure": {"cell": {"a": 6.875, "b": 9.127, "c": 4.659, "beta": 100.85}, "sites": [["Ca", "4g", 0, 0.3083, 0], ["P", "4i", 0.214, 0, 0.413], ["O", "2c", 0, 0, 0.5], ["O", "4i", 0.3599, 0, 0.7012], ["O", "8j", 0.2263, 0.1388, 0.2355]], "relaxed_in": "r²SCAN", "starting_structure": "a calculated one from the Open Quantum Materials Database"}, "ground_state": {"method": "r²SCAN", "program": "dft", "energy_above_hull_meV_per_atom": 21, "magnetic_order": "none"}, "notes_on_the_results": {"notes": ["The remaining notes are on the crystal's structure and ground state.", "The crystal's relaxation began in space group Cm with 11 atoms in the primitive cell, and ended within 0.03 Å of the higher symmetry of space group C2/m.", "The crystal lies 21 meV per atom above another structure of this formula, in space group P4_1."]}, "run_times": {"this_property": ["r²SCAN single point with band energies (11 atoms, 75 k-points, bands at 109 k-points): 15 s on 4 vCPUs (AMD EPYC).", "r²SCAN single point with band energies, 4 runs (11 atoms, 75 k-points): from 7 s to 9 s (both of those: bands at 320 k-points) on 16 vCPUs (AMD EPYC), summing to 32 s.", "BoltzTraP2, band interpolation and Boltzmann transport (11 atoms, 4 bands, 511 irreducible k-points): 9 s on 4 vCPUs (AMD EPYC).", "Together these used 10 vCPU-minutes."]}}